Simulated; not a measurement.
{"formula": "TeO2", "space_group": "P-1", "property": "effective masses", "method": {"name": "r²SCAN without spin–orbit coupling or phonons, as the bare bands' conductivity masses, averaged over each edge's carriers at 300 K", "program": "The DFT code and BoltzTraP2 26.3.1", "known_error": "We have no test on bands as narrow as its holes', whose masses depend strongly on the functional, and whose real carriers often hop as small polarons, while in our tests the electrons' masses of 12 semiconductors were 8% off HSE06's."}, "notes": ["A carrier's mass is the harmonic mean over directions.", "The distance to the next band is the least at one k-point, among the states within 0.1 eV of the edge.", "Spin–orbit coupling on its heavy atoms can change the masses markedly.", "Coordinates of k are in the reciprocal axes of the conventional cell.", "The remaining notes are on the crystal's structure and ground state.", "The gap in r²SCAN is typically 20 to 30% too narrow, by our tests."], "caution": "Some of these results are doubtful; see the notes after them.", "structure": {"cell": {"a": 5.794, "b": 7.071, "c": 7.866, "alpha": 73.79, "beta": 93.96, "gamma": 69.18}, "sites": [["Te", "2i", 0.0424, 0.4615, 0.2504], ["Te", "2i", 0.2472, 0.8218, 0.9763], ["Te", "2i", 0.3876, 0.8699, 0.4121], ["O", "2i", -0.0259, 0.8538, 0.1124], ["O", "2i", 0.0949, 0.1718, 0.2648], ["O", "2i", 0.2548, 0.497, 0.0793], ["O", "2i", 0.282, 0.4056, 0.4534], ["O", "2i", 0.3924, 0.9833, 0.6323], ["O", "2i", 0.4647, 0.8177, 0.1709]], "relaxed_in": "r²SCAN", "starting_structure": "a calculated one from the Open Quantum Materials Database"}, "values": {"electron_mass_mₑ": 0.99, "electron_masses_by_direction_mₑ": {"at 6° from [1−11]": 0.58, "at 16° from [111]": 1.2, "at 19° from [10−1]": 2.3}, "electron_mass_within_layers_mₑ": 0.78, "electron_density_of_states_mass_mₑ": 1.9, "effective_density_of_conduction_states_at_300_K_per_cm3": 6.4e+19, "conduction_bottom_at": "near k = (0.11, −0.31, 0.04)", "distance_to_the_next_conduction_band_eV": 0.11, "hole_mass_mₑ": 3.3, "hole_masses_by_direction_mₑ": {"at 11° from [1−11]": 2.1, "at 23° from [011]": 3.4, "at 21° from [11−1]": 7.4}, "hole_mass_within_layers_mₑ": 2.7, "hole_density_of_states_mass_mₑ": 6.6, "effective_density_of_valence_states_at_300_K_per_cm3": 4.3e+20, "valence_top_at": "near k = (−0.38, 0.39, 0.32)", "distance_to_the_next_valence_band_eV": 0.22}, "ground_state": {"method": "r²SCAN", "program": "dft", "energy_above_hull_meV_per_atom": 27, "magnetic_order": "none"}, "notes_on_the_results": {"notes": ["HSE06 puts the valence top near k = (0.4, 0.45, −0.37), so the holes' masses may differ from these.", "The remaining notes are on the crystal's structure and ground state.", "The crystal's relaxation moved far from the starting structure.", "The crystal lies 27 meV per atom above another structure of this formula, a measured one (COD 1520934) in space group P2_12_12_1, whose strongest bonds, judged by their lengths, form a three-dimensional network.", "Another structure of this formula, a measured one (COD 1530871) in space group P4_32_12, whose strongest bonds, judged by their lengths, form a three-dimensional network, lies 26 meV per atom below the crystal."]}, "run_times": {"this_property": ["r²SCAN single point with band energies, 5 runs (18 atoms, 36 k-points): from 14 s (bands at 106 k-points) to 24 s (bands at 320 k-points) on 16 vCPUs (AMD EPYC), summing to 93 s.", "r²SCAN single point with band energies (18 atoms, 36 k-points, bands at 2 k-points): 13 s on 4 vCPUs (AMD EPYC).", "BoltzTraP2, band interpolation and Boltzmann transport (18 atoms, 4 bands, 602 irreducible k-points): 8 s on 4 vCPUs (AMD EPYC).", "Together these used 26 vCPU-minutes."]}}